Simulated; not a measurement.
{"formula": "C14H13AgN2O10", "space_group": "P-1", "property": "electric field gradients and quadrupole couplings", "method": {"name": "r²SCAN+rVV10", "program": "dft", "known_error": "In our tests on 74 crystals, 83 quadrupole couplings of various elements lay typically 10% from the measured ones, and within 25% four times in five, though small ones can be far off."}, "notes": ["The gradients are for atoms at rest. Vzz is the tensor's principal value of largest size. A coupling is the size of eQVzz/h, for the isotope's tabulated quadrupole moment Q (Stone, IAEA, INDC(NDS)-0833, 2021). A site's number counts its element's sites in the structure's order.", "Our tests had no ²H, and no ¹⁴N in a molecule. Where water or a CH₃, NH₃ or NH₄ group turns, a measured coupling is an average, and can be far smaller.", "The remaining notes are on the crystal's structure and ground state.", "r²SCAN+rVV10 puts Cu's and Ag's filled d levels too high, so such a compound's gap is typically 0.6 to 1.1 eV too narrow, and can close."], "caution": "Some of these results are doubtful; see the notes after them.", "structure": {"cell": {"a": 6.496, "b": 8.171, "c": 15.028, "alpha": 95.62, "beta": 101.7, "gamma": 101.66}, "sites": [["Ag", "2i", 0.0384, 0.3491, 0.751], ["C", "2i", 0.0653, 0.7352, 0.5571], ["C", "2i", 0.0764, 0.6997, 0.466], ["C", "2i", 0.0874, 0.2203, 0.9457], ["C", "2i", 0.0953, 0.1894, 0.4225], ["C", "2i", 0.1895, 0.4063, 0.9671], ["C", "2i", 0.2097, 0.1817, 0.5835], ["C", "2i", 0.2357, 0.147, 0.4944], ["C", "2i", 0.2334, 0.7615, 0.8377], ["C", "2i", 0.248, 0.614, 0.4438], ["C", "2i", 0.2543, 0.6635, 0.9167], ["C", "2i", 0.2828, 0.4786, 0.0577], ["C", "2i", 0.3395, 0.1166, 0.6604], ["C", "2i", 0.3479, 0.7461, 0.0057], ["C", "2i", 0.3641, 0.6515, 0.0774], ["O", "2i", 0.0164, 0.8414, 0.1332], ["O", "2i", 0.1116, 0.1406, 0.0149], ["O", "2i", 0.1513, 0.6963, 0.7586], ["O", "2i", 0.2651, 0.5881, 0.3632], ["O", "2i", 0.2984, 0.1253, 0.7371], ["O", "2i", 0.3028, 0.0881, 0.2489], ["O", "2i", 0.3134, 0.9247, 0.8635], ["O", "2i", 0.3657, 0.5749, 0.514], ["O", "2i", 0.4651, 0.4169, 0.2601], ["O", "2i", 0.4859, 0.0458, 0.637], ["N", "2i", 0.059, 0.2602, 0.6037], ["N", "2i", 0.1769, 0.4961, 0.8972], ["H", "1a", 0, 0, 0], ["H", "1h", 0.5, 0.5, 0.5], ["H", "2i", 0.1096, 0.1629, 0.3523], ["H", "2i", 0.181, 0.7027, 0.6107], ["H", "2i", 0.2019, 0.0243, 0.1932], ["H", "2i", 0.2904, 0.4005, 0.1116], ["H", "2i", 0.3024, 0.988, 0.8097], ["H", "2i", 0.3614, 0.085, 0.482], ["H", "2i", 0.3547, 0.2086, 0.2443], ["H", "2i", 0.4093, 0.4776, 0.3063], ["H", "2i", 0.4049, 0.8818, 0.0179], ["H", "2i", 0.4379, 0.7111, 0.1474], ["H", "2i", 0.381, 0.5661, 0.7166], ["H", "2i", 0.4296, 1.0071, 0.3094]], "relaxed_in": "r²SCAN+rVV10", "starting_structure": "a measured one from the Crystallography Open Database"}, "values": {"sites": {"Ag": {"Vzz_1e21_V_per_m2": -13.1, "asymmetry": 0.94}, "C1": {"Vzz_1e21_V_per_m2": 3.89, "asymmetry": 0.17}, "C2": {"Vzz_1e21_V_per_m2": 2.4, "asymmetry": 0.8}, "C3": {"Vzz_1e21_V_per_m2": 3.58, "asymmetry": 0.4}, "C4": {"Vzz_1e21_V_per_m2": 4.21, "asymmetry": 0.13}, "C5": {"Vzz_1e21_V_per_m2": 2.36, "asymmetry": 0.81}, "C6": {"Vzz_1e21_V_per_m2": 2.03, "asymmetry": 0.88}, "C7": {"Vzz_1e21_V_per_m2": 3.73, "asymmetry": 0.17}, "C8": {"Vzz_1e21_V_per_m2": 3.54, "asymmetry": 0.8}, "C9": {"Vzz_1e21_V_per_m2": 3.55, "asymmetry": 0.42}, "C10": {"Vzz_1e21_V_per_m2": 2.02, "asymmetry": 0.85}, "C11": {"Vzz_1e21_V_per_m2": 3.97, "asymmetry": 0.2}, "C12": {"Vzz_1e21_V_per_m2": 3.72, "asymmetry": 0.63}, "C13": {"Vzz_1e21_V_per_m2": 3.72, "asymmetry": 0.18}, "C14": {"Vzz_1e21_V_per_m2": 4.09, "asymmetry": 0.06}, "O1": {"Vzz_1e21_V_per_m2": -12.3, "asymmetry": 0.44, "isotope": "17O", "quadrupole_coupling_size_MHz": 7.64, "highest_NQR_line_MHz": 2.21}, "O2": {"Vzz_1e21_V_per_m2": 10.7, "asymmetry": 0.74, "isotope": "17O", "quadrupole_coupling_size_MHz": 6.61, "highest_NQR_line_MHz": 1.83}, "O3": {"Vzz_1e21_V_per_m2": -14.1, "asymmetry": 0.1, "isotope": "17O", "quadrupole_coupling_size_MHz": 8.74, "highest_NQR_line_MHz": 2.62}, "O4": {"Vzz_1e21_V_per_m2": -12.3, "asymmetry": 0.45, "isotope": "17O", "quadrupole_coupling_size_MHz": 7.61, "highest_NQR_line_MHz": 2.2}, "O5": {"Vzz_1e21_V_per_m2": -13.5, "asymmetry": 0.31, "isotope": "17O", "quadrupole_coupling_size_MHz": 8.38, "highest_NQR_line_MHz": 2.47}, "O6": {"Vzz_1e21_V_per_m2": -13.6, "asymmetry": 0.69, "isotope": "17O", "quadrupole_coupling_size_MHz": 8.4, "highest_NQR_line_MHz": 2.34}, "O7": {"Vzz_1e21_V_per_m2": 12.9, "asymmetry": 0.2, "isotope": "17O", "quadrupole_coupling_size_MHz": 7.99, "highest_NQR_line_MHz": 2.38}, "O8": {"Vzz_1e21_V_per_m2": 11.0, "asymmetry": 0.7, "isotope": "17O", "quadrupole_coupling_size_MHz": 6.81, "highest_NQR_line_MHz": 1.89}, "O9": {"Vzz_1e21_V_per_m2": -13.8, "asymmetry": 0.84, "isotope": "17O", "quadrupole_coupling_size_MHz": 8.56, "highest_NQR_line_MHz": 2.32}, "O10": {"Vzz_1e21_V_per_m2": 11.9, "asymmetry": 0.15, "isotope": "17O", "quadrupole_coupling_size_MHz": 7.34, "highest_NQR_line_MHz": 2.19}, "N1": {"Vzz_1e21_V_per_m2": -7.83, "asymmetry": 0.28, "Vzz_axis": "at 58° to its shortest bond (to C)", "isotope": "14N", "quadrupole_coupling_size_MHz": 3.87, "highest_NQR_line_MHz": 3.17}, "N2": {"Vzz_1e21_V_per_m2": -7.82, "asymmetry": 0.27, "Vzz_axis": "at 58° to its shortest bond (to C)", "isotope": "14N", "quadrupole_coupling_size_MHz": 3.87, "highest_NQR_line_MHz": 3.16}, "H1": {"Vzz_1e21_V_per_m2": 0.38, "asymmetry": 0.74, "isotope": "2H", "quadrupole_coupling_size_MHz": 0.026, "highest_NQR_line_MHz": 0.024}, "H2": {"Vzz_1e21_V_per_m2": 0.37, "asymmetry": 0.56, "isotope": "2H", "quadrupole_coupling_size_MHz": 0.026, "highest_NQR_line_MHz": 0.023}, "H3": {"Vzz_1e21_V_per_m2": 2.72, "asymmetry": 0.02, "isotope": "2H", "quadrupole_coupling_size_MHz": 0.188, "highest_NQR_line_MHz": 0.142}, "H4": {"Vzz_1e21_V_per_m2": 2.91, "asymmetry": 0.01, "isotope": "2H", "quadrupole_coupling_size_MHz": 0.201, "highest_NQR_line_MHz": 0.151}, "H5": {"Vzz_1e21_V_per_m2": 3.5, "asymmetry": 0.12, "isotope": "2H", "quadrupole_coupling_size_MHz": 0.242, "highest_NQR_line_MHz": 0.189}, "H6": {"Vzz_1e21_V_per_m2": 2.81, "asymmetry": 0.01, "isotope": "2H", "quadrupole_coupling_size_MHz": 0.194, "highest_NQR_line_MHz": 0.146}, "H7": {"Vzz_1e21_V_per_m2": 2.74, "asymmetry": 0.12, "isotope": "2H", "quadrupole_coupling_size_MHz": 0.189, "highest_NQR_line_MHz": 0.148}, "H8": {"Vzz_1e21_V_per_m2": 2.85, "asymmetry": 0.03, "isotope": "2H", "quadrupole_coupling_size_MHz": 0.197, "highest_NQR_line_MHz": 0.149}, "H9": {"Vzz_1e21_V_per_m2": 3.04, "asymmetry": 0.13, "isotope": "2H", "quadrupole_coupling_size_MHz": 0.21, "highest_NQR_line_MHz": 0.164}, "H10": {"Vzz_1e21_V_per_m2": 3.29, "asymmetry": 0.13, "isotope": "2H", "quadrupole_coupling_size_MHz": 0.227, "highest_NQR_line_MHz": 0.178}, "H11": {"Vzz_1e21_V_per_m2": 2.86, "asymmetry": 0.04, "isotope": "2H", "quadrupole_coupling_size_MHz": 0.198, "highest_NQR_line_MHz": 0.15}, "H12": {"Vzz_1e21_V_per_m2": 2.77, "asymmetry": 0.04, "isotope": "2H", "quadrupole_coupling_size_MHz": 0.192, "highest_NQR_line_MHz": 0.145}, "H13": {"Vzz_1e21_V_per_m2": 4.24, "asymmetry": 0.09, "isotope": "2H", "quadrupole_coupling_size_MHz": 0.293, "highest_NQR_line_MHz": 0.227}, "H14": {"Vzz_1e21_V_per_m2": 1.29, "asymmetry": 0.1, "isotope": "2H", "quadrupole_coupling_size_MHz": 0.089, "highest_NQR_line_MHz": 0.069}}}, "ground_state": {"method": "r²SCAN+rVV10", "program": "dft", "energy_above_hull_meV_per_atom": 177, "magnetic_order": "none"}, "notes_on_the_results": {"notes": ["By Löwdin's projections, N1's p orbital along the axis of Vzz holds 1.57 electrons, and the two across it 1.17 each on average; N2's p orbital along the axis of Vzz holds 1.57 electrons, and the two across it 1.17 each on average. These counts move charge from anions to cations, so they compare only between sites with like neighbours, and to about 0.03 electron. In our tests such counts followed large changes of a gradient, but not always those of about 10%.", "Where the asymmetry is near 1, Vzz's sign and axis say little.", "The remaining notes are on the crystal's structure and ground state.", "Its volume ends 7% smaller and its cell's a ends 6% shorter than in the measured structure from which it began. The calculation leaves out thermal and zero-point expansion."]}, "run_times": {"this_property": ["r²SCAN+rVV10 single point with electric field gradients (80 atoms, 60 k-points): 43 s on 16 vCPUs (AMD EPYC).", "r²SCAN+rVV10 single point (80 atoms, 60 k-points): 75 s on 16 vCPUs (AMD EPYC).", "Together these used 31 vCPU-minutes."]}}